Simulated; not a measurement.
{"formula": "C9H16N3O2P", "space_group": "P2_1", "property": "effective masses", "method": {"name": "r²SCAN+rVV10 without spin–orbit coupling or phonons, as the bare bands' conductivity masses, averaged over each edge's carriers at 300 K", "program": "The DFT code and BoltzTraP2 26.3.1"}, "notes": ["A carrier's mass is the harmonic mean over directions.", "The distance to the next band is the least at one k-point, among the states within 0.1 eV of the edge.", "Coordinates of k are in the reciprocal axes of the conventional cell.", "The remaining notes are on the crystal's structure and ground state.", "In a crystal of molecules, the gap in r²SCAN+rVV10 was typically 35 to 45% narrower than by G₀W₀ in our tests."], "values": {"electron_mass_mₑ": 5.6, "electron_masses_by_direction_mₑ": {"along b": 3.5, "at 6° from [101]": 5.8, "at 12° from [10−1]": 13}, "electron_density_of_states_mass_mₑ": 6.0, "effective_density_of_conduction_states_at_300_K_per_cm3": 3.6e+20, "conduction_bottom_at": "zone-boundary point k = (0.5, 0, 0)", "distance_to_the_next_conduction_band_eV": 0.0, "hole_mass_mₑ": 4.6, "hole_masses_by_direction_mₑ": {"at 4° from a": 2.2, "along b": 6.9, "at 4° from the normal to the ab plane": 19}, "hole_density_of_states_mass_mₑ": 5.0, "effective_density_of_valence_states_at_300_K_per_cm3": 2.8e+20, "valence_top_at": "Γ", "distance_to_the_next_valence_band_eV": 0.0}, "structure": {"cell": {"a": 6.036, "b": 10.377, "c": 8.268, "beta": 99.9}, "sites": [["C", "2a", -0.0076, 0, 0.0954], ["C", "2a", 0.1368, 0.2013, 0.2213], ["C", "2a", 0.1363, 0.0338, 0.6275], ["C", "2a", 0.1581, 0.8411, 0.3809], ["C", "2a", 0.3256, 0.298, 0.2548], ["C", "2a", 0.3308, 0.8223, 0.0956], ["C", "2a", 0.3393, 0.0253, 0.5447], ["C", "2a", 0.3924, 0.0534, 0.1014], ["C", "2a", 0.468, 0.4219, 0.6583], ["H", "2a", -0.0153, 0.0564, 0.5393], ["H", "2a", 0.0203, 0.8608, 0.4461], ["H", "2a", 0.0538, 0.5002, 0.0392], ["H", "2a", 0.1528, 0.5334, 0.8551], ["H", "2a", 0.1078, 0.9426, 0.6872], ["H", "2a", 0.1644, 0.111, 0.7177], ["H", "2a", 0.22, 0.7443, 0.4171], ["H", "2a", 0.2674, 0.3806, 0.3168], ["H", "2a", 0.3083, 0.8243, 0.9617], ["H", "2a", 0.3725, 0.3307, 0.1395], ["H", "2a", 0.3523, 0.4995, 0.6132], ["H", "2a", 0.3744, 0.0491, 0.9672], ["H", "2a", 0.4118, 0.7315, 0.1393], ["H", "2a", 0.3896, 0.3278, 0.6279], ["H", "2a", 0.475, 0.2582, 0.3318], ["H", "2a", 0.483, 0.6264, 0.8531], ["P", "2a", 0.0488, 0.8291, 0.1566], ["O", "2a", 0.0482, 0.7241, 0.7394], ["O", "2a", 0.4997, 0.5996, 0.4168], ["N", "2a", 0.1759, 0.0901, 0.1445], ["N", "2a", 0.3395, 0.9335, 0.4282], ["N", "2a", 0.4746, 0.9291, 0.1647]], "relaxed_in": "r²SCAN+rVV10", "starting_structure": "a measured one from the Crystallography Open Database"}, "ground_state": {"method": "r²SCAN+rVV10", "program": "dft", "energy_above_hull_meV_per_atom": 236, "magnetic_order": "none"}, "notes_on_the_results": {"on_the_method": {"known_error": "We have no test on crystals of molecules or on bands as narrow as its electrons' and holes', whose masses depend strongly on the functional, and whose real carriers often hop as small polarons."}}, "run_times": {"this_property": ["r²SCAN+rVV10 single point with band energies, 6 runs (62 atoms, 20 k-points): from 10 s (bands at 1 k-point) to 2.1 min (bands at 320 k-points) on 16 vCPUs (AMD EPYC), summing to 5.8 min.", "BoltzTraP2, band interpolation and Boltzmann transport (62 atoms, 6 bands, 492 irreducible k-points): 5 s on 4 vCPUs (AMD EPYC).", "Together these used 94 vCPU-minutes."]}}